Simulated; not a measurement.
{"property": "adsorption energy", "adsorbate": "PH3", "adsorbate_name": "phosphine", "adsorbate_formula": "H3P", "surface": "bare Cu(111)", "series": ["Adsorption of the hydrides of Si, P, S and Cl on bare Cu(111), changing the element", "Adsorption of the hydrides of group 15 on bare Cu(111), changing the element", "Adsorption of compounds of P on bare Cu(111), changing the ligands", "Adsorption of the compounds MH3 on bare Cu(111), changing the central atom M", "Adsorption of PH3 on the close-packed faces of bare metals, changing the metal", "Adsorption of PH3 on bare Cu, changing the face", "Adsorption of PH3 on the metals, nitrides and oxides that meet in selective deposition, changing the surface"], "definition": "The energy of the slab with one adsorbate, less those of the relaxed clean slab and the free adsorbate, so that a negative one means binding. It has no zero-point, thermal or spin–orbit term.", "method": "Plane-wave PAW DFT, with a dipole correction and Gaussian smearing of 0.2 eV, extrapolated to none. r²SCAN+rVV10 relaxed the slabs at a cutoff of 570 eV with a shifted 2×2 mesh, and their energies are single points with a shifted 4×4 mesh. rev-vdW-DF2, vdW-DF2 and RPBE each relaxed the lowest structure and its references again, with no search of its own (so a looser form may be lower in it) and with the slab scaled to its own lattice, at 510 eV (570 for vdW-DF2). The free adsorbate is in a box, at Γ with 0.01 eV of smearing. The DFT code's cutoffs are the middle of a smooth edge, and its single points have its search for lower electronic states. The slab's runs have no spin.", "slab": "The slab was cut from the bulk crystal, with 4 atomic layers. The lowest 2 are held at the bulk's places. Its cell has 64 Cu, and one adsorbate on one side, which is 1.14 per nm².", "search": "The learned potential PET-MAD with D3 and another learned potential proposed poses from 208 starts and 48 further moves. DFT took a few steps in 10 trials, and went on to relax 4. The search was for the whole molecule, and didn't look for its reactions, whose products may lie much lower. Starts were put in contact, so a barrier may lie between the gas and a structure here.", "known_errors": "Against 16 measured energies of NH₃ and small organic molecules on Cu, Ag, Au and Pt, r²SCAN+rVV10 failed our check. It missed them by 0.22 eV on average (31% of their mean), always binding too strongly, and changes between like cases by 0.22 eV (42%). The other methods' errors in the energies were 11% in rev-vdW-DF2, 34% in vdW-DF2 and 55% in RPBE (4 cases). None of those adsorbates had P. Against the RPA on its own structures, on Cu, Ru, Mo and TiN, r²SCAN+rVV10 bound molecules more strongly by 0.42 eV on average (44%, in 38 cases), and atoms and radicals by 0.45 eV (12%, in 17). rev-vdW-DF2 did so by 21% and 13%. In 70 random cases, two searches that were at least as thorough as this one differed by over 0.05 eV in five (by up to 1.2 eV, or about 50%), and in a sixth only one of them found a minimum with the molecule whole. So a lower structure is missed in a few per cent or more. In 25 cases, 1.3 to 2 times the area moved the energy by 0.02 eV on average (1%), and 0.19 at most. On ten metallic faces two more held layers moved CO's and O's energies by 0.06 eV on average (2%), and by 0.13 at most.", "adsorption_energy_eV": {"r²SCAN+rVV10": -0.97, "rev-vdW-DF2": -0.79, "vdW-DF2": -0.42, "RPBE": -0.31}, "agreement": "The 4 functionals agree on the sign. They span 0.66 eV, or 68% of r²SCAN+rVV10's value.", "log10_of_the_desorption_rate_per_s": {"about": "Only an estimate, which takes the binding energy for the barrier. Its prefactor of 1e15 per second is assumed, and could be off by two or three powers of ten. Each 0.1 eV of error in the energy is about another, and r²SCAN+rVV10 mostly binds too strongly, so the true rate is probably higher, and may lie outside the range. A reaction may come first.", "150 °C": {"r²SCAN+rVV10": 3, "range_over_the_functionals": [3, 11]}, "300 °C": {"r²SCAN+rVV10": 6, "range_over_the_functionals": [6, 12]}}, "in_r²SCAN+rVV10": {"geometry": {"about": "A bond here is a distance within 0.4 Å of the sum of two covalent radii, or 0.3 Å with H.", "binding": "Its P is bonded to 1 Cu of the surface.", "bonds_to_the_surface": {"adsorbate P (which had bonds to 3 H) to surface Cu": {"ang": [2.22], "bond_index_ICOBI": [0.31]}}, "height_of_its_lowest_P_over_the_outermost_Cu_ang": 2.32, "its_most_changed_bonds_free_and_adsorbed_ang": {"P–H": [[1.419, 1.413], [1.419, 1.413], [1.419, 1.413]]}, "angles_free_and_adsorbed_deg": {"at its bonded P": [[92.8, 92.8, 92.8], [97.7, 97.7, 97.7]]}, "largest_move_in_the_slab_but_for_H_ang": {"Cu": 0.11}, "shortest_distance_to_its_periodic_images_ang": 7.94}, "parts_of_the_energy_eV": {"straining_the_slab": 0.04, "straining_the_adsorbate": 0.04, "joining_the_two_in_those_shapes": -1.05}, "rVV10's_term_within_the_whole_eV": -0.22, "bader_charges_e": {"net_on_the_adsorbate's_atoms": 0.14, "at_its_closest_bonds_before_and_after": {"adsorbate P (which had bonds to 3 H)": [1.52, 1.65], "surface Cu": [-0.03, 0.02]}}, "dipole_of_the_free_adsorbate_debye": 0.64, "work_function_clean_and_covered_eV": [4.93, 4.09], "d_band_centre_of_the_clean_site_from_the_fermi_level_eV": {"Cu": -2.6}, "vibrations": {"about": "Harmonic and unscaled. The slab is fixed but for atoms bonded to the adsorbate (unless 6.5 or more times as heavy as their partner), so some modes are partly the slab's. The zero-point change is with all of it fixed. The adsorbed list has only modes with over 12% of their kinetic energy on the adsorbate. Modes against the surface are rough, and those under 100 cm⁻¹ aren't listed.", "free_per_cm": [2404, 2403, 2392, 1132, 1132, 1000], "adsorbed_per_cm": [2414, 2412, 2405, 1100, 1099, 985, 423, 420, 292, 116], "change_of_zero_point_energy_on_adsorption_eV": 0.07}, "structure": {"about": "In Å, from the slab's nearest atom, with z along the outward normal.", "cell_ang": [[10.07, 0.0, 0.0], [-5.035, 8.721, 0.0], [0.0, 0.0, 23.0]], "adsorbate": ["P 0.01 -0.01 2.22", "H -1.05 -0.62 2.92", "H 1.07 -0.64 2.91", "H 0.02 1.21 2.92"], "nearest_atoms_of_the_slab": ["Cu 0.00 0.00 0.00", "Cu 1.27 -2.20 -0.12", "Cu 2.54 0.00 -0.12", "Cu -1.27 -2.20 -0.12", "Cu 1.27 2.20 -0.12", "Cu -2.54 0.00 -0.12", "Cu -1.27 2.20 -0.12", "Cu 3.78 -2.18 -0.10", "Cu -3.78 -2.18 -0.10", "Cu 0.00 4.37 -0.10"]}}, "as_the_other_functionals_relaxed_it": {"rev-vdW-DF2": {"lattice_longer_by_percent": 1.3, "bond_from_its_P_to_Cu_ang": 2.25}, "vdW-DF2": {"lattice_longer_by_percent": 5.4, "bond_from_its_P_to_Cu_ang": 2.37}, "RPBE": {"lattice_longer_by_percent": 3.2, "bond_from_its_P_to_Cu_ang": 2.29}}, "orbital_levels_from_the_vacuum_eV": {"about": "An empty level within 1.2 eV of the vacuum is left out.", "r²SCAN+rVV10": {"free_adsorbate": {"highest_filled": -6.95}}}, "runs_below": "They are those on the slab with its adsorbate, and any that ran out of memory. The references' had like inputs, and are left out with their warnings. The first steps were stopped after six on purpose, which the DFT code can call a failure.", "run_times": ["relaxations with a learned potential, and not DFT (68 atoms): 14 s on one shared H100.", "search for poses with the learned potential PET-MAD-S 1.6.0 and D3 (68 atoms): 695 s on 16 vCPUs (AMD EPYC).", "r²SCAN+rVV10 first steps from several poses in the DFT code, 3 runs (68 atoms): 400 to 775 s each on 8 vCPUs (AMD EPYC).", "r²SCAN+rVV10 relaxation, 3 runs (68 atoms): 66 to 340 s each on 8 vCPUs (AMD EPYC, Intel Xeon).", "r²SCAN+rVV10 forces at displaced structures, for vibrations, in the DFT code (68 atoms): 1,391 s on 8 vCPUs (AMD EPYC).", "r²SCAN+rVV10 single point, 2 runs (68 atoms): 412 to 1,357 s each on 8 vCPUs (AMD EPYC).", "rev-vdW-DF2 relaxation (68 atoms): 109 s on 8 vCPUs (AMD EPYC).", "rev-vdW-DF2 single point (68 atoms): 110 s on 8 vCPUs (AMD EPYC).", "vdW-DF2 relaxation (68 atoms): 311 s on 8 vCPUs (AMD EPYC).", "vdW-DF2 single point (68 atoms): 101 s on 16 vCPUs (AMD EPYC).", "RPBE relaxation (68 atoms): 122 s on 8 vCPUs (AMD EPYC).", "RPBE single point (68 atoms): 52 s on 16 vCPUs (AMD EPYC)."]}